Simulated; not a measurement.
{"film": "amorphous In–Ga–Zn oxide (In:Ga:Zn = 5:1:3)", "defect": "one added H", "method": "Plane-wave PAW DFT in VASP 6.6.1, with the potentials In_d, Ga_d_GW, Zn, O and H, at 450 eV, in a periodic amorphous cell of about 72 metal atoms, made self-consistent at the one k-point (¼, ¼, ¼). Each run begins with a rough one in PBEsol, which in a charged cell gives a BRMIX warning, as it starts from neutral atoms. Every run is a single point at a structure that r²SCAN relaxed in our DFT code, in a cell that a learned potential had quenched. A defect's structure is a minimum from a search about one site. It needn't be the lowest there, nor its charge the stable one. The cell has one defect for about 100 O, and a uniform background cancels any charge. Its O are matched to the perfect film's by the least movement, which also names any vacant site, and a distance from the defect is from the nearest of that site and its H. r²SCAN and LAK are meta-GGAs, and HSE06 is a screened hybrid. A hyperfine coupling, as ESR or ENDOR sees it, is between the cell's one unpaired electron and a nucleus, with the atoms at rest, scalar relativity and no spin–orbit coupling. It has an isotropic (Fermi contact) part and a dipolar one, and its principal values include both. The core's polarisation is included for O, and left out for the metals. The nuclear g-factors are 5.586 for ¹H, −0.758 for ¹⁷O, 1.231 for ¹¹⁵In, 1.344 for ⁶⁹Ga and 0.350 for ⁶⁷Zn, from PySCF's table. An atom's spin is that within its own sphere, so the atoms' spins add up to less than one, and H's small sphere holds only about 37% of a neutral H atom's. The spread is the share of the atoms over which the spin lies, by the participation ratio of their spins' sizes. The pattern's standard deviation is that in field of all the ESR lines together, resolved splittings included, from the couplings of all the cell's In, Ga and H, taken as those isotopes, over all directions, at a g of 2 and in a much greater field. It isn't one line's width, and where one nucleus gives most of it, ESR may see separate lines. In, Ga and Zn count as bonded to O within 2.65, 2.35 and 2.5 Å, and to H within 2.45, 2.2 and 2.25, and H to O within 1.3.", "film's_making": "The film is modelled by 6 cubic, periodic and stoichiometric cells of 168 atoms, with no surface and no hydrogen of their own. A learned potential cooled each from a melt, at 10 K/ps from 1,900 to 700 K, at no pressure. 2 more of this film's cells were dropped for beginning to crystallise. r²SCAN relaxed the cells to zero pressure, though a cube keeps a shear stress of about 1 GPa, and aged them: it put a vacancy (neutral, and +2) or a proton at each O, or a hydride beside each metal atom, relaxed, undid that and relaxed again, and kept any form that was over 0.04 eV lower with no O–O or metal–metal bond. A wider search can still find lower ones. A sputtered or ALD film isn't made so, and its structure may differ.", "known_errors": "Such a form is almost never the stable one, and many sites have none. Of about 2,100, 99% lay over the mean of the two neighbouring charges in HSE06, and a neutral H atom by 1.7 to 3.2 eV. In eight small radicals in r²SCAN, each element's largest principal values were on average within 3% of those of PySCF with all electrons. In another, whose spin lies in a p orbital of O, r²SCAN's isotropic part there was 50% too large, and HSE06's 4%. At a Zn with spin in its d shell, the core's term that is left out can exceed the isotropic coupling. In six defects' cells in r²SCAN, four k-points moved the largest isotropic coupling by at most 3%, though in three the gap closed, so a larger cell, which wasn't tried, might not hold the electron so. LAK's and HSE06's values are at r²SCAN's structure, and would differ at their own. No second code has repeated a film.", "lab_check": "Against the largest principal values at ten nuclei, of interstitial Zn in ZnSe, H in CaF₂, muonium in MgO and the radicals ZnH, GaO and InO, HSE06's median miss was 5%, with eight within 30%, which passes our bars of 15% and three quarters. r²SCAN's was 5%, and LAK's 6%. But the only Ga and In among them, in GaO and InO, were 46 and 68% too small in HSE06, 30 and 44% in r²SCAN, and 10 and 12% in LAK. We found no measured coupling of a vacancy, or in a film.", "series": "Hyperfine couplings: added H atoms in amorphous In–Ga–Zn oxide (In:Ga:Zn = 5:1:3)", "cell": {"name": "cell 2, site 113", "atoms_with_no_defect": "In40 Ga8 Zn24 O96", "side_Å": 12.97, "film's_density_g/cm³": 6.31}, "charge": "0", "hydrogen_is": "H on metal", "about_this_form": ["This form is a minimum in r²SCAN, but not in HSE06. Relaxing it in HSE06 in our DFT code led to another structure, with a move of 1.9 Å and a formation energy about 2.5 eV lower, whose highest electron lies in the conduction band. All values here, HSE06's included, are at r²SCAN's structure."], "electrons": "one fewer than O²⁻, OH⁻, H⁻ and H₂ need, as with a neutral H atom or a hole on O", "spin's_spread": {"r²SCAN": 0.039, "LAK": 0.039, "HSE06": 0.033}, "atom_with_the_most_spin_in_its_sphere": {"r²SCAN": "H 168", "LAK": "H 168", "HSE06": "H 168"}, "nuclei,_which_are_any_H_and_the_atoms_with_the_most_spin_or_contact_density": [{"nucleus": "¹H of atom 168", "neighbours_(and_how_many_O_each_metal_has)": "Zn at 1.69 Å (4 O), In at 2.20 Å (5 O); nearest O at 2.42 and 2.42 Å", "spin_in_s,_p_and_d": {"r²SCAN": "0.222 0.001 0.000", "LAK": "0.221 0.001 0.000", "HSE06": "0.248 0.000 0.000"}, "isotropic_coupling_MHz": {"HSE06": 943}, "principal_values_MHz": {"HSE06": [939, 943, 947]}}, {"nucleus": "¹⁷O of atom 72", "neighbours_(and_how_many_O_each_metal_has)": "Zn at 2.05 Å (5 O), Zn at 2.21 Å (4 O), In at 2.23 Å (6 O), In at 2.37 Å (6 O)", "from_the_defect_Å": 2.5, "in_the_perfect_film": "Zn at 2.10 Å (4 O), Zn at 2.11 Å (5 O), In at 2.27 Å (6 O), In at 2.47 Å (6 O), In at 2.49 Å (6 O)", "moved_from_there_Å": 0.25, "spin_in_s,_p_and_d": {"r²SCAN": "0.005 0.131 0.000", "LAK": "0.005 0.137 0.000", "HSE06": "0.005 0.135 0.000"}, "isotropic_coupling_MHz": {"HSE06": -33.2}, "principal_values_MHz": {"HSE06": [-7.7, -8.2, -83.8]}}, {"nucleus": "¹⁷O of atom 107", "neighbours_(and_how_many_O_each_metal_has)": "Ga at 1.85 Å (4 O), Zn at 2.00 Å (4 O), In at 2.11 Å (6 O)", "from_the_defect_Å": 2.42, "in_the_perfect_film": "Ga at 1.84 Å (4 O), Zn at 1.95 Å (4 O), In at 2.12 Å (6 O)", "moved_from_there_Å": 0.09, "spin_in_s,_p_and_d": {"r²SCAN": "0.004 0.108 0.000", "LAK": "0.005 0.113 0.000", "HSE06": "0.005 0.105 0.000"}, "isotropic_coupling_MHz": {"HSE06": -32.0}, "principal_values_MHz": {"HSE06": [-11.5, -12.1, -72.6]}}, {"nucleus": "⁶⁷Zn of atom 70", "neighbours": "O at 1.94, 2.00, 2.02 and 2.21 Å; H at 1.69 Å; nearest metal In at 2.91 Å", "from_the_defect_Å": 1.69, "in_the_perfect_film": "O at 1.91, 1.95, 2.03 and 2.10 Å; nearest metal In at 2.90 Å", "moved_from_there_Å": 0.1, "spin_in_s,_p_and_d": {"r²SCAN": "-0.010 0.007 0.082", "LAK": "-0.011 0.005 0.088", "HSE06": "-0.009 0.010 0.071"}, "isotropic_coupling_MHz": {"HSE06": -44.6}, "principal_values_MHz": {"HSE06": [-23.4, -49.5, -60.9]}}, {"nucleus": "¹¹⁵In of atom 39", "neighbours": "O at 2.05, 2.13, 2.20, 2.21 and 2.37 Å; H at 2.20 Å; nearest metal In at 3.09 Å", "from_the_defect_Å": 2.2, "in_the_perfect_film": "O at 2.04, 2.12, 2.20, 2.22, 2.37 and 2.49 Å; nearest metal In at 3.05 Å", "moved_from_there_Å": 0.07, "spin_in_s,_p_and_d": {"r²SCAN": "-0.004 0.002 0.007", "LAK": "-0.004 0.002 0.007", "HSE06": "-0.005 0.002 0.008"}, "isotropic_coupling_MHz": {"HSE06": -143}, "principal_values_MHz": {"HSE06": [-123, -153, -154]}}, {"nucleus": "¹¹⁵In of atom 3", "neighbours": "O at 2.12, 2.14, 2.19, 2.21, 2.23 and 2.24 Å; nearest metal Zn at 2.91 Å", "from_the_defect_Å": 3.86, "in_the_perfect_film": "O at 2.13, 2.13, 2.19, 2.21, 2.22 and 2.27 Å; nearest metal Zn at 2.90 Å", "moved_from_there_Å": 0.05, "spin_in_s,_p_and_d": {"r²SCAN": "-0.001 -0.001 0.000", "LAK": "-0.001 -0.001 0.000", "HSE06": "-0.001 -0.001 0.000"}, "isotropic_coupling_MHz": {"HSE06": -25.6}, "principal_values_MHz": {"HSE06": [-25.2, -25.4, -26.1]}}, {"nucleus": "¹¹⁵In of atom 27", "neighbours": "O at 2.11, 2.18, 2.19, 2.19, 2.28 and 2.52 Å; nearest metal Zn at 3.03 Å", "from_the_defect_Å": 4.16, "in_the_perfect_film": "O at 2.12, 2.17, 2.20, 2.20, 2.27 and 2.48 Å; nearest metal Zn at 2.99 Å", "moved_from_there_Å": 0.01, "spin_in_s,_p_and_d": {"r²SCAN": "-0.001 0.001 0.001", "LAK": "-0.001 0.001 0.000", "HSE06": "-0.001 0.001 0.000"}, "isotropic_coupling_MHz": {"HSE06": -26.6}, "principal_values_MHz": {"HSE06": [-23.2, -28.0, -28.5]}}], "ESR_pattern's_standard_deviation_mT": {"whole": {"r²SCAN": 20.8, "LAK": 19.8, "HSE06": 22.9}, "without_the_nucleus_that_adds_most": {"r²SCAN": 14.0, "LAK": 12.7, "HSE06": 15.5}}, "run_times": ["r²SCAN single point with spin, and hyperfine couplings, in VASP (169 atoms): 2,557 s on 16 vCPUs (AMD EPYC).", "LAK single point with spin, and hyperfine couplings, in VASP (169 atoms): 2,137 s on 16 vCPUs (Intel Xeon).", "HSE06 single point with spin, and hyperfine couplings, in VASP (169 atoms): 3,510 s on 32 vCPUs (Intel Xeon)."]}